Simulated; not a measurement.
{"formula": "SrZr(AsO4)2", "space_group": "C2/m", "property": "large polarons", "method": {"name": "r²SCAN, by Fröhlich's model and Feynman's solution of it, from the band masses, the Born charges and the vibrations at Γ", "program": "dft", "known_error": "In our tests on six simple semiconductors and halides, the electrons' coupling lay within 20% of the value that follows from measurements in five (listed by Devreese, arXiv:cond-mat/0004497) and was half of it in CuCl (whose measured phonon we took from memory), and holes, edges of d or f bands and compounds of Pb, Bi or Po weren't tested."}, "notes": ["The remaining notes are on the crystal's structure and ground state.", "The gap in r²SCAN is typically 20 to 30% too narrow, by our tests."], "caution": "Some of these results are doubtful; see the notes after them.", "structure": {"cell": {"a": 8.453, "b": 5.604, "c": 7.6, "beta": 92.16}, "sites": [["Sr", "2a", 0, 0, 0], ["Zr", "2c", 0, 0, 0.5], ["As", "4i", 0.3668, 0, 0.7289], ["O", "4i", 0.2377, 0, 0.5549], ["O", "4i", 0.2931, 0, 0.9268], ["O", "8j", 0.0197, 0.2511, 0.2941]], "relaxed_in": "r²SCAN", "starting_structure": "a calculated one, made by putting other elements into a structure from the Materials Project or the Crystallography Open Database and relaxing it with the learned potential PET-OMat"}, "values": {"electron_frohlich_coupling": null, "electron_polaron_binding_meV": null, "electron_polaron_mass_m_e": null, "hole_frohlich_coupling": null, "hole_polaron_binding_meV": null, "hole_polaron_mass_m_e": null, "mean_longitudinal_polar_phonon_meV": null}, "ground_state": {"method": "r²SCAN", "program": "dft", "energy_above_hull_meV_per_atom": 14, "magnetic_order": "none"}, "notes_on_the_results": {"notes": ["A vibration at Γ is imaginary, at 41i cm⁻¹, so the crystal would distort. That vibration's kinetic energy is 48% Sr and 47% O. The model can't be solved with that vibration. ε∞, which doesn't depend on the vibrations, is 3.12."]}, "run_times": {"this_property": ["r²SCAN DFPT Γ-point phonons, permittivity and Born charges with their ground state (12 atoms, 48 k-points, further k-points of its own for the field's response): 21 s on 16 vCPUs (AMD EPYC).", "r²SCAN single point with band energies (12 atoms, 48 k-points, bands at 105 k-points): 10 s on 16 vCPUs (AMD EPYC).", "r²SCAN single point with band energies (12 atoms, 48 k-points, bands at 1 k-point): 7 s on 4 vCPUs (AMD EPYC).", "Together these used 8.7 vCPU-minutes."]}}